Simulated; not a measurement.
{"material": "amorphous Sc₂O₃", "defect": "C in place of Sc", "method": "These results are calculated by density functional theory, in the hybrid HSE06 unless a key names another functional. The film is modelled by 6 periodic cells, with no surface, which were chosen from 11 for a low energy and a wide gap. First the learned potential PET-MAD-S 1.6 quenched them from the melt at about 300 K/ps, with springs to keep hot anions from pairing. r²SCAN then aged each by keeping whichever of over 100 local disturbances lowered it, and r²SCAN+rVV10 relaxed it to zero stress. Plain r²SCAN then relaxed its atoms once more. Each site is a random Sc atom of a cell. The film only relaxes about the defect, and isn't melted or annealed with it, so an impurity that was there during growth may be bonded otherwise. Our plane-wave PAW DFT code relaxed each charge at fixed volume and spin, first in r²SCAN (500 eV) from distorted starts and from the neighbouring charges' structures, and then in HSE06 (450 eV) from the best of those, at Γ. Spin–orbit coupling and zero-point motion are left out. Charged cells have Kumagai and Oba's correction, and vertical levels that of Gake et al., both in our own code, with the film's dielectric constants from perturbation theory in r²SCAN, at Γ in one to three of its cells.", "known_error": "In our tests, mostly on vacancies, H and main-group guests in oxides and nitrides, a site's thermodynamic level in HSE06 moved by 0.05 eV in VASP at the same structures (root mean square), by 0.2 in a cell four times as large, and by 0.2 with 60% more starts, which moved a mean of six sites by 0.1. Most hardly moved, and a few by 1 eV or more. Those starts moved HSE06's vertical levels by 0.4 eV, and formation energies in both HSE06 and r²SCAN by 0.2, apart from two sites in Si₃N₄. Where we compared them, HSE06's gaps of such cells lay from about 1.5 eV under measured ones (SiO₂ and AlN) to about 1 over (Nb₂O₅), so whether a level near an edge is in a real film's gap isn't settled.", "check_against_measurements": "In HSE06, eleven vertical levels in amorphous oxides were 0.9 eV from measured absorption, photoemission and detrapping energies (root mean square), which misses our bar of 0.6, though an absorption also has the attraction that these leave out. The error in a change was 1.2 eV, against 2.1 for predicting none. HSE06's thermodynamic levels in two silicate glasses failed against redox potentials in melts: under 80% of pairs were in order, and changes were worse than predicting none. A melt compensates each charge and these cells don't, and the errors follow the defect's charge, by about 1 eV for each unit.", "definitions": "A level is the Fermi level at which two relaxed charges are equal in energy, whatever barrier lies between them. A vertical level keeps the atoms of its first charge, and has no attraction between electron and hole. Each method's edges are its own highest filled and lowest empty levels of the same cell with nothing added. They can be tail states, and they and the film's own traps can lie on the miscoordinated atoms that a fast quench leaves. U is the level at which a charge gains an electron less that at which it loses one. It is given only at sites where every carrier is on or beside the defect, and the spin on the C changes in both steps with no bond between anions made or broken, so its mean needn't be the difference of the mean levels. A carrier counts as spread if under about half of it lies in a sphere of 15 atoms' volume. So small a cell can't hold a shallow, hydrogen-like state. A state with no unpaired electron is spin-restricted. Each method has its own state of each charge, which is the lowest that it found, except that one with a spread carrier has to be 0.7 eV lower to count, and one with a carrier trapped elsewhere 0.5 eV. Charges that weren't tried can be lower, as the film itself can trap further carriers. A bond is any contact within 0.45 Å of the covalent radii's sum that no third atom bridges at over 80°. Formation energies have the Fermi level at the method's own valence edge, and exchange atoms with graphite and hcp Sc. They leave out what the glass itself gained, where undoing the defect shows a gain. If the C held all the change, its formal valence would be the charge plus 3. An atom's spin or share is that in its Voronoi cell.", "charges_tried": ["+1", "0", "−1"], "site": "6 of 6", "place_angstrom": [9.27, 10.05, 6.22], "bonds_of_the_Sc_that_was_there_in_r2scan": "O at 2.05, O at 2.06, O at 2.09, O at 2.11, O at 2.28, O at 2.33 Å", "the_host_cells_atoms_by_number_of_bonds_in_r2scan": {"O": {"3": 11, "4": 47, "5": 5}, "Sc": {"5": 11, "6": 26, "7": 5}}, "structure_before_relaxing_made_from_the_r2scan_host": {"lattice_angstrom": [[10.749, 0.004, 0.119], [0.006, 10.828, -0.389], [0.119, -0.389, 11.073]], "positions_angstrom": {"O1": [7.87, 3.09, 1.65], "O2": [8.05, 6.37, 4.39], "O3": [10.41, 5.9, 5.78], "O4": [9.61, 8.1, 2.52], "O5": [0.47, 0.42, 10.65], "O6": [5.82, 0.09, 9.94], "O7": [10.68, 8.54, 6.09], "O8": [8.49, 8.98, 4.66], "O9": [9.65, 0.44, 4.93], "O10": [7.33, 9.63, 2.13], "O11": [8.49, 6.71, 7.61], "O12": [3.04, 10.02, 10.82], "O13": [5.06, 10.69, 5.31], "O14": [1.41, 7.15, 3.74], "O15": [2.46, 1.36, 5.03], "O16": [10.0, 0.78, 2.23], "O17": [8.26, 1.19, 7.16], "O18": [8.86, 2.32, 9.85], "O19": [8.72, 3.81, 4.57], "O20": [0.76, 10.02, 3.03], "O21": [8.19, 4.95, 10.36], "O22": [0.47, 8.38, 8.57], "O23": [3.87, 9.91, 2.3], "O24": [2.87, 8.77, 5.28], "O25": [8.31, 9.67, 8.05], "O26": [4.74, 6.94, 1.35], "O27": [3.66, 5.22, 3.93], "O28": [5.63, 8.47, 4.0], "O29": [10.45, 9.1, -0.01], "O30": [10.24, 5.45, 3.1], "O31": [7.9, 7.93, 10.43], "O32": [3.59, 4.81, 8.78], "O33": [10.65, 6.36, 0.24], "O34": [5.71, 0.81, 1.76], "O35": [0.77, 2.86, 8.81], "O36": [5.37, 4.53, 0.22], "O37": [4.52, 6.53, 6.08], "O38": [5.31, 8.5, 7.76], "O39": [2.96, -0.4, 8.24], "O40": [6.33, 2.83, 9.13], "O41": [6.06, 6.21, 9.04], "O42": [3.1, 2.01, 10.81], "O43": [4.62, 3.0, 5.43], "O44": [2.4, 5.02, 1.35], "O45": [8.42, 0.02, 10.83], "O46": [0.68, 5.55, 8.78], "O47": [0.11, 0.12, 7.93], "O48": [1.96, 4.44, 5.77], "O49": [3.23, 2.32, 8.07], "O50": [1.15, 3.18, 3.33], "O51": [1.83, 8.14, 1.21], "O52": [6.68, 4.62, 6.57], "O53": [9.13, 4.09, 7.77], "O54": [2.13, 7.05, 7.15], "O55": [10.56, 2.51, 5.88], "O56": [5.52, 8.52, 10.67], "O57": [10.68, 3.56, 0.59], "O58": [6.91, 1.3, 4.12], "O59": [7.58, 6.55, 1.63], "O60": [3.23, 7.63, 9.7], "O61": [6.18, 4.54, 3.26], "O62": [4.07, 2.88, 2.43], "O63": [1.91, 1.2, 2.07], "Sc64": [10.06, 7.41, 4.41], "Sc65": [0.09, 4.18, 4.66], "Sc66": [9.51, 1.89, 0.65], "Sc67": [7.46, 0.83, 9.07], "Sc68": [2.32, 8.95, 3.33], "Sc69": [8.28, 4.92, 2.87], "Sc70": [6.18, 2.53, 2.78], "Sc71": [9.14, 7.6, 0.65], "Sc72": [4.33, 9.62, 9.21], "Sc73": [4.37, 3.19, 9.66], "Sc74": [5.67, 10.42, 3.31], "Sc75": [9.24, 10.09, 2.96], "Sc76": [8.39, 1.95, 5.29], "Sc77": [3.9, 1.34, 6.37], "Sc78": [4.17, 6.64, 8.16], "Sc79": [3.02, 3.25, 4.24], "Sc80": [0.97, 10.42, 0.84], "Sc81": [5.35, 4.88, 5.12], "Sc82": [6.25, 6.8, 0.02], "Sc83": [10.0, 2.2, 7.77], "Sc84": [7.33, 7.86, 3.26], "Sc85": [7.17, 3.7, -0.13], "Sc86": [10.22, 4.27, 10.02], "Sc87": [0.98, 6.3, 1.9], "Sc88": [4.82, 8.74, 5.77], "Sc89": [7.22, 7.95, 8.52], "Sc90": [1.62, 9.13, 6.96], "Sc91": [6.76, 10.26, 0.19], "Sc92": [7.28, 4.61, 8.44], "Sc93": [1.68, 3.15, 1.28], "Sc94": [10.01, 9.87, 9.41], "Sc95": [1.87, 1.11, 9.23], "Sc96": [1.27, 7.26, 10.09], "Sc97": [8.44, 5.31, 6.04], "Sc98": [4.36, 5.07, 1.99], "Sc99": [3.74, 8.54, 0.66], "Sc100": [0.73, 1.2, 3.98], "Sc101": [2.01, 4.13, 7.79], "Sc102": [3.73, 1.02, 1.32], "Sc103": [10.61, 6.81, 7.54], "Sc104": [2.6, 6.42, 5.29], "C105": [9.27, 10.05, 6.22]}}, "gap_in_hse06_ev": 5.51, "gap_in_r2scan_ev": 4.24, "levels": [{"charges": "+1/0", "above_valence_edge_in_hse06_ev": 4.66, "below_conduction_edge_in_hse06_ev": 0.85, "above_valence_edge_in_r2scan_ev": 3.77, "notes_on_hse06": ["Here a carrier lies mainly on the film's atoms beyond the defect's first neighbours at charge 0, in a trap that the film has anyway or that the defect made."]}, {"charges": "0/−1", "above_valence_edge_in_hse06_ev": 4.03, "below_conduction_edge_in_hse06_ev": 1.48, "above_valence_edge_in_r2scan_ev": 3.04, "notes_on_hse06": ["Here a carrier lies mainly on the film's atoms beyond the defect's first neighbours at charge 0, in a trap that the film has anyway or that the defect made."]}, {"charges": "+1/−1", "above_valence_edge_in_hse06_ev": 4.35, "below_conduction_edge_in_hse06_ev": 1.16, "above_valence_edge_in_r2scan_ev": 3.4}], "vertical_levels": [{"from_charge": "−1", "to_charge": "0", "above_valence_edge_in_hse06_ev": 1.15, "below_conduction_edge_in_hse06_ev": 4.36}], "states_in_hse06": [{"charge": "+1", "unpaired_electrons": 0, "lowest_of_the_charges_tried_at_fermi_levels": "below 4.35 eV", "formation_energy_in_r2scan_ev": 3.78, "correction_included_in_hse06_ev": -0.11, "bonds_of_the_added_C": "O at 1.23, O at 1.31, O at 1.33 Å", "unpaired_electrons_tried_in_either_method": [0], "starts": {"HSE06": 1, "r²SCAN": 9}, "largest_force_ev_per_angstrom": 0.012, "relaxed_positions_of_atoms_that_moved_over_0.15_angstrom": {"O1": [7.98, 3.16, 1.74], "O2": [8.01, 6.62, 4.26], "O3": [10.26, 5.91, 5.7], "O4": [9.42, 8.28, 2.55], "O5": [0.49, 0.37, 10.82], "O6": [5.2, 0.65, 8.97], "O7": [10.06, 8.83, 5.7], "O8": [8.05, 9.29, 6.58], "O9": [8.72, -0.5, 5.12], "O10": [7.06, 9.59, 2.21], "O11": [8.4, 6.6, 7.67], "O13": [5.0, 10.6, 5.45], "O16": [9.62, 1.36, 3.17], "O17": [8.16, 1.52, 7.04], "O18": [8.63, 1.63, 10.2], "O20": [0.69, 10.11, 2.83], "O21": [8.28, 4.64, 10.35], "O22": [0.0, 8.3, 8.46], "O23": [3.99, 10.07, 2.31], "O25": [7.83, 9.97, 9.2], "O26": [5.2, 7.06, 1.48], "O28": [5.61, 8.38, 4.19], "O29": [10.74, 8.97, -0.07], "O31": [7.92, 7.7, 10.56], "O32": [3.74, 4.55, 8.67], "O33": [10.81, 6.36, 0.24], "O34": [5.91, 1.25, 1.07], "O36": [5.61, 4.5, 0.46], "O37": [4.27, 6.49, 6.25], "O39": [2.62, -0.7, 8.34], "O40": [6.47, 2.91, 9.07], "O41": [6.19, 6.17, 9.15], "O43": [4.51, 3.07, 5.57], "O44": [2.57, 5.04, 1.31], "O45": [9.04, -0.49, 12.09], "O46": [0.84, 5.46, 8.81], "O47": [0.07, 0.15, 8.15], "O48": [1.8, 4.42, 5.82], "O49": [3.03, 2.12, 7.99], "O51": [2.12, 8.16, 1.36], "O52": [6.62, 4.78, 6.6], "O53": [9.37, 4.07, 7.9], "O54": [1.59, 7.19, 6.95], "O55": [10.49, 2.16, 5.65], "O56": [5.53, 8.95, 10.52], "O58": [6.73, 1.31, 3.99], "O59": [7.85, 6.37, 1.57], "O60": [3.3, 7.41, 9.77], "Sc64": [10.07, 7.26, 4.15], "Sc66": [9.55, 1.88, 0.99], "Sc67": [7.2, 0.92, 8.68], "Sc71": [9.31, 7.63, 0.67], "Sc72": [4.31, 9.74, 9.04], "Sc73": [4.44, 2.69, 9.38], "Sc74": [5.63, 10.35, 3.55], "Sc75": [9.07, 10.24, 2.61], "Sc76": [8.45, 1.8, 5.02], "Sc78": [4.39, 6.44, 8.34], "Sc80": [1.23, 10.28, 0.72], "Sc81": [5.23, 4.88, 5.23], "Sc82": [6.56, 6.37, 0.03], "Sc83": [10.01, 2.05, 7.62], "Sc84": [6.87, 7.65, 2.87], "Sc85": [7.18, 3.38, -0.13], "Sc87": [1.18, 6.28, 1.85], "Sc88": [4.67, 8.65, 5.89], "Sc90": [1.19, 9.19, 6.94], "Sc91": [6.98, 10.3, 0.17], "Sc92": [7.48, 4.62, 8.41], "Sc94": [9.92, 9.94, 9.6], "Sc95": [1.68, 0.99, 9.24], "Sc96": [1.3, 7.21, 9.88], "Sc97": [8.26, 5.52, 5.87], "Sc99": [3.96, 8.54, 0.58], "Sc100": [0.83, 1.26, 3.8], "Sc101": [2.06, 3.98, 7.81], "Sc103": [10.47, 6.51, 7.6], "Sc104": [2.44, 6.46, 5.33], "C105": [8.91, 9.49, 5.72]}}, {"charge": "0", "unpaired_electrons": 1, "carriers": "some trapped elsewhere in the film", "formation_energy_in_r2scan_ev": 7.54, "bonds_of_the_added_C": "O at 1.23, O at 1.30, O at 1.33 Å", "atoms_with_most_spin": [{"atom": "Sc74", "spin": 0.26, "from_the_added_atom_angstrom": 4.2, "bonds": "O at 2.02, O at 2.10, O at 2.11, O at 2.13, O at 2.13 Å"}, {"atom": "Sc70", "spin": 0.24, "from_the_added_atom_angstrom": 5.9, "bonds": "O at 2.01, O at 2.14, O at 2.15, O at 2.16, O at 2.18 Å"}, {"atom": "Sc102", "spin": 0.24, "from_the_added_atom_angstrom": 7.3, "bonds": "O at 2.07, O at 2.12, O at 2.19, O at 2.22, O at 2.24, O at 2.36 Å"}], "other_minima": [{"uncorrected_energy_over_this_in_hse06_ev": 0.61, "unpaired_electrons": 1, "carriers": "on or beside the defect"}, {"uncorrected_energy_over_this_in_hse06_ev": 0.73, "unpaired_electrons": 1, "carriers": "on or beside the defect"}], "unpaired_electrons_tried_in_either_method": [1], "starts": {"HSE06": 3, "r²SCAN": 20}, "largest_force_ev_per_angstrom": 0.012, "relaxed_positions_of_atoms_that_moved_over_0.15_angstrom": {"O1": [7.99, 3.15, 1.74], "O2": [7.98, 6.62, 4.28], "O3": [10.27, 5.95, 5.7], "O4": [9.22, 8.43, 2.65], "O5": [0.49, 0.42, 10.85], "O6": [5.18, 0.67, 8.85], "O7": [10.11, 8.82, 5.74], "O8": [8.1, 9.36, 6.56], "O9": [8.91, -0.4, 5.18], "O10": [6.91, 9.63, 2.1], "O16": [9.71, 1.41, 3.14], "O17": [8.16, 1.58, 7.04], "O18": [8.67, 1.67, 10.15], "O20": [0.82, 10.11, 2.85], "O21": [8.26, 4.61, 10.37], "O22": [0.05, 8.34, 8.5], "O25": [7.84, 9.99, 9.17], "O26": [5.21, 7.07, 1.45], "O28": [5.61, 8.41, 4.15], "O29": [10.71, 9.04, -0.03], "O31": [7.93, 7.72, 10.56], "O32": [3.75, 4.58, 8.66], "O34": [5.96, 1.42, 0.83], "O36": [5.6, 4.53, 0.41], "O37": [4.29, 6.5, 6.23], "O39": [2.63, -0.64, 8.31], "O40": [6.46, 2.91, 9.06], "O41": [6.19, 6.19, 9.15], "O44": [2.58, 5.08, 1.26], "O45": [8.97, -0.41, 12.1], "O46": [0.83, 5.51, 8.85], "O47": [0.06, 0.19, 8.17], "O49": [3.02, 2.18, 7.97], "O50": [1.21, 3.32, 3.3], "O51": [2.07, 8.09, 1.25], "O52": [6.63, 4.8, 6.61], "O53": [9.37, 4.11, 7.9], "O54": [1.59, 7.22, 6.93], "O55": [10.52, 2.21, 5.68], "O56": [5.52, 8.99, 10.49], "O58": [7.02, 1.15, 3.86], "O59": [7.86, 6.4, 1.59], "O60": [3.29, 7.45, 9.71], "Sc64": [10.03, 7.29, 4.13], "Sc66": [9.59, 1.93, 1.0], "Sc67": [7.19, 0.94, 8.64], "Sc71": [9.28, 7.75, 0.73], "Sc72": [4.29, 9.77, 9.02], "Sc73": [4.43, 2.71, 9.37], "Sc74": [5.55, 10.43, 3.48], "Sc75": [8.78, 10.43, 2.64], "Sc76": [8.53, 1.85, 5.05], "Sc78": [4.4, 6.47, 8.32], "Sc80": [1.25, 10.31, 0.75], "Sc82": [6.58, 6.35, 0.03], "Sc83": [10.01, 2.09, 7.67], "Sc84": [6.88, 7.71, 2.84], "Sc85": [7.12, 3.29, -0.1], "Sc87": [1.15, 6.24, 1.83], "Sc88": [4.7, 8.68, 5.85], "Sc90": [1.21, 9.21, 6.95], "Sc91": [6.95, 10.39, 0.09], "Sc92": [7.48, 4.61, 8.44], "Sc93": [1.88, 3.17, 1.21], "Sc94": [9.93, 10.0, 9.6], "Sc95": [1.7, 1.03, 9.26], "Sc97": [8.28, 5.54, 5.9], "Sc99": [3.96, 8.54, 0.54], "Sc100": [0.87, 1.24, 3.81], "Sc102": [3.89, 0.99, 1.39], "Sc103": [10.49, 6.56, 7.62], "Sc104": [2.46, 6.49, 5.31], "C105": [9.0, 9.55, 5.74]}}, {"charge": "−1", "unpaired_electrons": 0, "carriers": "on or beside the defect", "lowest_of_the_charges_tried_at_fermi_levels": "above 4.35 eV", "formation_energy_in_r2scan_ev": 10.58, "correction_included_in_hse06_ev": 0.24, "bonds_of_the_added_C": "O at 1.27, O at 1.32, Sc at 2.43 Å", "other_minima": [{"uncorrected_energy_over_this_in_hse06_ev": 0.32, "unpaired_electrons": 0}], "unpaired_electrons_tried_in_either_method": [0, 2], "starts": {"HSE06": 2, "r²SCAN": 25}, "largest_force_ev_per_angstrom": 0.014, "relaxed_positions_of_atoms_that_moved_over_0.15_angstrom": {"O2": [8.11, 6.57, 4.34], "O4": [9.24, 8.43, 2.71], "O5": [0.47, 0.46, 10.83], "O6": [5.23, 0.45, 8.48], "O7": [10.71, 8.43, 5.91], "O8": [7.22, 8.81, 6.19], "O9": [8.15, -0.49, 5.28], "O10": [6.92, 9.59, 2.07], "O11": [8.59, 6.82, 7.66], "O13": [4.92, 10.59, 5.3], "O16": [9.66, 1.32, 3.25], "O17": [8.11, 1.81, 6.98], "O18": [8.65, 1.55, 10.19], "O21": [8.11, 4.54, 10.37], "O22": [0.5, 8.57, 8.41], "O23": [3.93, 10.11, 2.2], "O24": [2.84, 8.64, 5.35], "O25": [7.91, 9.87, 9.07], "O26": [5.0, 6.96, 1.25], "O28": [5.46, 8.37, 3.92], "O29": [10.61, 9.05, -0.12], "O31": [7.8, 7.69, 10.57], "O32": [3.57, 4.8, 8.95], "O33": [10.65, 6.47, 0.35], "O34": [5.92, 1.36, 0.86], "O35": [0.64, 2.99, 8.8], "O36": [5.45, 4.36, 0.38], "O38": [5.13, 8.39, 7.85], "O39": [2.68, -0.23, 8.13], "O43": [4.62, 2.97, 5.63], "O45": [8.97, -0.45, 12.15], "O46": [0.52, 5.7, 8.87], "O47": [0.04, 0.33, 8.11], "O48": [1.86, 4.3, 5.76], "O49": [3.07, 2.44, 8.12], "O51": [2.03, 8.19, 1.26], "O52": [6.72, 4.78, 6.57], "O53": [9.22, 4.11, 7.93], "O54": [2.19, 6.49, 7.26], "O55": [10.47, 2.18, 5.65], "O56": [5.43, 9.14, 10.47], "O58": [6.84, 1.24, 3.77], "O59": [7.78, 6.45, 1.62], "O62": [4.09, 2.73, 2.52], "Sc64": [10.17, 7.37, 4.3], "Sc66": [9.54, 1.91, 0.96], "Sc67": [7.17, 0.67, 8.32], "Sc70": [6.16, 2.61, 2.56], "Sc71": [9.2, 7.8, 0.74], "Sc72": [4.19, 9.79, 8.95], "Sc74": [5.53, 10.37, 3.44], "Sc75": [8.71, 10.4, 2.69], "Sc76": [8.45, 1.89, 5.01], "Sc77": [3.91, 1.21, 6.67], "Sc79": [3.05, 3.15, 4.4], "Sc80": [1.19, 10.28, 0.78], "Sc82": [6.51, 6.32, -0.01], "Sc83": [9.96, 2.21, 7.61], "Sc84": [7.09, 7.73, 3.03], "Sc85": [7.06, 3.14, -0.19], "Sc87": [1.13, 6.29, 1.85], "Sc90": [1.17, 9.63, 6.82], "Sc91": [6.97, 10.31, 0.04], "Sc92": [7.31, 4.46, 8.43], "Sc94": [9.98, 10.08, 9.53], "Sc95": [1.72, 1.28, 9.26], "Sc97": [8.42, 5.51, 6.02], "Sc99": [3.92, 8.56, 0.49], "Sc100": [0.87, 1.19, 3.89], "Sc101": [1.96, 4.36, 7.83], "Sc103": [10.63, 6.95, 7.43], "C105": [7.65, 10.0, 6.07]}}]}